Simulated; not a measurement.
{"title": "Co-reactant's ligand exchange, on α-cristobalite SiO₂(101) with 4.9 single silanols per nm²: first MoCl₅ binds at O–H and loses Cl as HCl; and in this step HCOOH replaces the grafted group's Cl with O₂CH, releasing HCl", "sort": "co-reactant's ligand exchange", "process": "Steps of this sort occur in a co-reactant's half-cycle of atomic layer deposition. These molecules and this surface are one of many combinations that were calculated for comparison, and need not be a working process.", "equation": "O–MoCl₄* + HCOOH → O–MoCl₃(O₂CH)* + HCl", "notation": "A star marks what is bound to the surface. The atoms before a grafted atom count the surface's hydrogens that its ligands have taken, and it may be bonded to more.", "surface": "α-cristobalite SiO₂(101) with 4.9 single silanols per nm², carrying the product of O–H* + MoCl₅ → O–MoCl₄* + HCl. Its Mo atom is bonded to one O of the face's own", "molecules": ["MoCl₅, molybdenum pentachloride", "HCOOH, formic acid", "HCl, hydrogen chloride"], "series": [{"series": "on α-cristobalite SiO₂(101) with 4.9 single silanols per nm²: first MCl₅ binds at O–H and loses Cl as HCl; and in this step HCOOH replaces the grafted group's Cl with O₂CH, releasing HCl", "what_changes": "the central atom M", "here": "Mo"}, {"series": "on α-cristobalite SiO₂(101) with 4.9 single silanols per nm²: first a precursor of Mo binds at O–H and loses Cl as HCl; and in this step HCOOH replaces the grafted group's Cl with O₂CH, releasing HCl", "what_changes": "the rest of the precursor", "here": "MoCl₅"}, {"series": "on α-cristobalite SiO₂(101) with 4.9 single silanols per nm²: first MoCl₅ binds at O–H and loses Cl as HCl; and in this step HY replaces the grafted group's Cl with Y, releasing HCl", "what_changes": "the molecule HY", "here": "HCOOH"}], "method": {"slab": "The slab was cut from the bulk crystal, with two sheets of tetrahedra. Its lowest layers are held at the bulk's places, and their cut bonds are capped with H. Its top was annealed with the learned potential PET-MAD-S 1.6, and r²SCAN+rVV10 then chose among several forms. The cell has r²SCAN+rVV10's own lattice constants. For this record DFT relaxed all but the 40 held atoms of the slab's 116 (MoSi₃₂H₁₅O₆₄Cl₄), in a periodic cell of 12.86 by 12.86 Å at 99° (1.63 nm²) that is 27.5 Å high.", "dft": "Plane-wave PAW DFT in our DFT code, with a cutoff of 540 eV (around which the plane waves fade out), the Γ point alone, Gaussian smearing of 0.01 eV and a dipole correction. Each gas is one molecule in a box, at the same cutoff. Structures were converged on r²SCAN+rVV10's own forces, to 0.03 eV/Å unless a doubt says otherwise, by our optimiser, in which a learned potential only chooses the next point. Each energy is then a single point with a search for lower electronic states, magnetic ones included. The values in HSE06-D3(BJ), rev-vdW-DF2 and RPBE are such single points on r²SCAN+rVV10's structures, and not those methods' own minima or saddles. RPBE has no dispersion term, so can put a state that dispersion binds, as it does a large adsorbed molecule, far too high.", "search": "Paths were searched with the potential PET-MAD (PET-MAD-S 1.6, learned from r²SCAN without spin), with D3(BJ) added. From 8 choices of reacting atoms it relaxed 222 poses with the bonds half made, tried to climb from 37 of them to saddles, and drove the bonds from 20 other starts, and found 18 paths, repeats included. The choices were of these sorts: at the grafted Mo, with the molecule's hydrogen going straight to the Cl; at the grafted Mo, with the acid's other oxygen binding. A second learned potential made 146 further searches for saddles and relaxed 200 poses of the adsorbed gas. 4 of the lowest paths were then tried in DFT. The record gives one that runs downhill from the gas if there is one, and otherwise the lowest, preferring those without side reactions. Each saddle has a negative curvature in DFT, and was followed down on both sides. A lower path, or another reaction altogether, may exist. Any barrier between the gas and the path's start wasn't searched for in DFT.", "clusters": "A value “on a cluster” is the slab's in HSE06-D3(BJ), plus the named method's less HSE06-D3(BJ)'s on CH3Cl4MoO3, which is cut from each structure around the reacting atoms, with H on its 1 cut bonds. A gas is its own cluster. Those runs are our DFT code's, all-electron and scalar-relativistic, with the functionals in x2c-TZVPPall with added diffuse functions, and with no counterpoise correction. CCSD(T) is on restricted Hartree–Fock orbitals, with a frozen core and frozen natural orbitals, in x2c-TZVPPall, and MP2 adds the step to x2c-QZVPPall with diffuse functions, without extrapolating. Whatever the cluster leaves out, such as most of a molecule's binding by dispersion, stays the hybrid's. As a test of the cut, the change from r²SCAN+rVV10 to HSE06-D3(BJ) in the barrier differs by 0.01 eV between cluster and slab, or 1% of that value.", "zero_point_terms": "They are harmonic, from the vibrations of 11 atoms at and around the reacting bonds, with all the others held. Each is for r²SCAN+rVV10's own states, and needn't suit a method whose value is between others.", "warnings": "The optimiser's points go through the program's interface for dynamics, which can warn of a trajectory's energy whenever the search jumps to an unrelated structure. A real change of electronic state at a given structure shows against its single point, and is then listed as a doubt."}, "known_errors": ["This sort of step missed our check against measurements. Against 4 measured apparent activation energies, of silanes with silica's OH and of water with Al–CH₃, with zero-point terms added, r²SCAN+rVV10 was off by 0.27 eV on average (31% of their mean size), and too low in 2. On the same structures the error was 0.26 eV (30%) in HSE06-D3(BJ), 0.28 eV (33%) in rev-vdW-DF2, 0.48 eV (56%) in RPBE. Of 5 differences over 0.3 eV between those cases, r²SCAN+rVV10 had the right sign in 3, and was off by 0.45 eV (55%) on average. One reference was measured in supercritical CO₂, and one is our slope through two measured rates. No barrier of a metal precursor, or on a nitride, was checked. As a rough test of energies, one molecule's ligand exchanges in r²SCAN+rVV10 released this share of a whole cycle's measured heat, which includes the film's condensation: 72% for Al₂O₃.", "In 97 random steps of this kind, searched with one potential, a second search with twice the tries found a path more than 0.1 eV lower, or one with no barrier, in 16, where barriers averaged 0.9 eV. Three slower ones hadn't ended, and neither search can find a mechanism that wasn't among its routes.", "On our structures, mostly of non-metals, VASP's single points repeated 133 of r²SCAN+rVV10's barriers to 0.008 eV on average (1% of their mean size), and 159 reaction energies to 0.012 eV (1%). A finer k-mesh moved such values by under 0.01 eV on average (under 1%), and by 0.17 eV at most.", "Energies are electronic ones, extrapolated to no smearing, with no zero-point, thermal or entropy terms and no spin–orbit coupling. They hold for this slab and coverage, and the slab's size wasn't varied for this case."], "doubts": ["Some of these results are doubtful; see the notes after them."], "reacting_bonds": {"site_and_mechanism": "at the grafted Mo, with the acid's other oxygen binding", "bonds_to_form": ["H120–Cl115", "Mo112–O119"], "bonds_to_break": ["O117–H120"], "bonds_free_to_break_or_stay": ["Mo112–Cl115"]}, "outcome": "One saddle was found on the path.", "values": [{"quantity": "barrier", "definition": "The energy of the saddle less that of the adsorbed complex. The path itself starts 0.13 eV above the latter, and no barrier between those two was calculated.", "eV": {"r²SCAN+rVV10": 0.89, "CCSD(T) on a cluster": 0.88, "HSE06-D3(BJ)": 0.93, "rev-vdW-DF2": 0.82, "RPBE": 0.91, "ωB97M-V on a cluster": 0.9}, "agreement": "The slab's 3 methods with dispersion span 0.11 eV, or 12% of r²SCAN+rVV10's value.", "zero_point_term_to_add_eV": {"r²SCAN+rVV10": -0.14}}, {"quantity": "saddle's energy from the gas", "definition": "The energy of the saddle less that of the reactants apart. It's negative where the saddle lies below the gas's level.", "eV": {"r²SCAN+rVV10": -0.06, "CCSD(T) on a cluster": 0.0, "HSE06-D3(BJ)": 0.12, "rev-vdW-DF2": 0.05, "RPBE": 0.79, "ωB97M-V on a cluster": 0.03}, "agreement": "The slab's 3 methods with dispersion disagree on the sign, and span 0.18 eV. RPBE, without dispersion, has the opposite sign to r²SCAN+rVV10.", "zero_point_term_to_add_eV": {"r²SCAN+rVV10": -0.07}}, {"quantity": "reverse barrier", "definition": "The energy of the saddle less that of the path's end.", "eV": {"r²SCAN+rVV10": 0.18, "CCSD(T) on a cluster": 0.17, "HSE06-D3(BJ)": 0.17, "rev-vdW-DF2": 0.19, "RPBE": 0.11, "ωB97M-V on a cluster": 0.15}, "agreement": "The slab's 3 methods with dispersion span 0.02 eV, or 11% of r²SCAN+rVV10's value.", "zero_point_term_to_add_eV": {"r²SCAN+rVV10": 0.0}}, {"quantity": "adsorption energy", "definition": "The energy of the adsorbed complex less that of the reactants apart. It's negative where the gas binds, before it reacts. Only places near the reacting sites were searched.", "eV": {"r²SCAN+rVV10": -0.94, "CCSD(T) on a cluster": -0.88, "HSE06-D3(BJ)": -0.81, "rev-vdW-DF2": -0.78, "RPBE": -0.13, "ωB97M-V on a cluster": -0.88}, "agreement": "The slab's 3 methods with dispersion agree on the sign, and span 0.16 eV, or 17% of r²SCAN+rVV10's value. RPBE, without dispersion, has the same sign as r²SCAN+rVV10.", "zero_point_term_to_add_eV": {"r²SCAN+rVV10": 0.06}}, {"quantity": "reaction energy", "definition": "The energy of the products apart less that of the reactants apart. It's negative where the step releases energy. The surface after was relaxed from this path's end, and may not be in its lowest form.", "eV": {"r²SCAN+rVV10": -0.18, "CCSD(T) on a cluster": null, "HSE06-D3(BJ)": 0.07, "rev-vdW-DF2": -0.1, "RPBE": 0.19, "ωB97M-V on a cluster": null}, "agreement": "The slab's 3 methods with dispersion disagree on the sign, and span 0.25 eV, or 139% of r²SCAN+rVV10's value. RPBE, without dispersion, has the opposite sign to r²SCAN+rVV10.", "zero_point_term_to_add_eV": {"r²SCAN+rVV10": -0.1}}, {"quantity": "reaction energy before anything leaves", "definition": "The energy of the path's end less that of the reactants apart.", "eV": {"r²SCAN+rVV10": -0.24, "CCSD(T) on a cluster": -0.17, "HSE06-D3(BJ)": -0.05, "rev-vdW-DF2": -0.14, "RPBE": 0.68, "ωB97M-V on a cluster": -0.13}, "agreement": "The slab's 3 methods with dispersion agree on the sign, and span 0.19 eV, or 79% of r²SCAN+rVV10's value. RPBE, without dispersion, has the opposite sign to r²SCAN+rVV10.", "zero_point_term_to_add_eV": {"r²SCAN+rVV10": -0.07}}, {"quantity": "desorption energy of what leaves", "definition": "The energy of the products apart less that of the path's end. It includes the surface's relaxation afterwards, and no barrier to it was searched for.", "eV": {"r²SCAN+rVV10": 0.07, "CCSD(T) on a cluster": null, "HSE06-D3(BJ)": 0.12, "rev-vdW-DF2": 0.04, "RPBE": -0.49, "ωB97M-V on a cluster": null}, "agreement": "The slab's 3 methods with dispersion agree on the sign, and span 0.08 eV. RPBE, without dispersion, has the opposite sign to r²SCAN+rVV10.", "zero_point_term_to_add_eV": {"r²SCAN+rVV10": -0.03}}], "rate_constants": {"about": "log₁₀ of rates in s⁻¹ over one saddle at one site, by harmonic transition-state theory. Each takes its method's energies, and r²SCAN+rVV10's quantum vibrations of the atoms that the zero-point terms cover, with those under 50 cm⁻¹ raised to that. The spread is that of the methods with dispersion. It isn't the whole error, since tunnelling, other paths, anharmonic motion and the other atoms' entropy are left out. None is given where a barrier is too low for the theory, or from a molecule that the method binds by under 3kT. They haven't been checked against measurements, and aren't rates of growth or etching.", "tables": [{"of": "From the gas over the saddle. It's for a free site and an ideal gas at 1 Torr, and holds while adsorbed molecules mostly desorb again. None is given where they would mostly fill the site.", "rates": [{"celsius": 100, "log10_per_second": {"r²SCAN+rVV10": 2.3, "CCSD(T) on a cluster": 1.5, "HSE06-D3(BJ)": -0.1, "rev-vdW-DF2": 0.9, "RPBE": -9.1, "ωB97M-V on a cluster": 1.2}, "spread_in_decades": 2.4}, {"celsius": 200, "log10_per_second": {"r²SCAN+rVV10": 2.1, "CCSD(T) on a cluster": 1.4, "HSE06-D3(BJ)": 0.1, "rev-vdW-DF2": 1.0, "RPBE": -6.9, "ωB97M-V on a cluster": 1.2}, "spread_in_decades": 2.0}, {"celsius": 300, "log10_per_second": {"r²SCAN+rVV10": 2.0, "CCSD(T) on a cluster": 1.4, "HSE06-D3(BJ)": 0.4, "rev-vdW-DF2": 1.0, "RPBE": -5.5, "ωB97M-V on a cluster": 1.2}, "spread_in_decades": 1.6}, {"celsius": 400, "log10_per_second": {"r²SCAN+rVV10": 1.9, "CCSD(T) on a cluster": 1.5, "HSE06-D3(BJ)": 0.5, "rev-vdW-DF2": 1.1, "RPBE": -4.4, "ωB97M-V on a cluster": 1.3}, "spread_in_decades": 1.4}]}, {"of": "From the adsorbed complex over the saddle. The molecule can desorb instead, so this doesn't rank gases by how readily they react.", "rates": [{"celsius": 100, "log10_per_second": {"r²SCAN+rVV10": 2.8, "CCSD(T) on a cluster": 2.8, "HSE06-D3(BJ)": 2.2, "rev-vdW-DF2": 3.6, "RPBE": null, "ωB97M-V on a cluster": 2.5}, "spread_in_decades": 1.4}, {"celsius": 200, "log10_per_second": {"r²SCAN+rVV10": 5.0, "CCSD(T) on a cluster": 5.0, "HSE06-D3(BJ)": 4.5, "rev-vdW-DF2": 5.7, "RPBE": null, "ωB97M-V on a cluster": 4.8}, "spread_in_decades": 1.2}, {"celsius": 300, "log10_per_second": {"r²SCAN+rVV10": 6.5, "CCSD(T) on a cluster": 6.5, "HSE06-D3(BJ)": 6.1, "rev-vdW-DF2": 7.1, "RPBE": null, "ωB97M-V on a cluster": 6.3}, "spread_in_decades": 1.0}, {"celsius": 400, "log10_per_second": {"r²SCAN+rVV10": 7.6, "CCSD(T) on a cluster": 7.6, "HSE06-D3(BJ)": 7.2, "rev-vdW-DF2": 8.0, "RPBE": null, "ωB97M-V on a cluster": 7.4}, "spread_in_decades": 0.8}]}]}, "notes": ["A separate search over sites and conformers found no product of this equation alone that lies more than 0.05 eV below this path's.", "CCSD(T) on a cluster gave no energy for the surface after the step. The program warned that its cluster's electronic state or energy is doubtful.", "ωB97M-V on a cluster gave no energy for the surface after the step. The program warned that its cluster's electronic state or energy is doubtful."], "states": {"about": "All of these are r²SCAN+rVV10's, unless a key names another method. An atom's number is its place in the cell, and a bonded neighbour is any atom within about 1.3 times the sum of the covalent radii, which at a saddle can be a mere contact. Energies count from the surface before the step, with any arriving gas far away. An imaginary wavenumber is from DFT's curvature along a direction that the optimiser's model gave, so its size is a lower limit. Stiff vibrations are the harmonic ones above 1300 cm⁻¹, of the atoms around the reacting bonds alone. Atoms' moments are Hirshfeld's. A slab's gap and edges are those of the whole thin slab at its k-points, surface states and underside included, so they aren't the material's own. Where a molecule has no bound empty level, its LUMO is a state of its box. The dipole is the whole cell's, and is positive where its positive end is on top.", "in_order": [{"state": "the surface before the step", "is": "a minimum", "lengths_Å": {"Mo112–Cl115": 2.25}, "bonded_neighbours_Å": {"Mo112": "O98 1.79, Cl115 2.25, Cl116 2.25, Cl114 2.29, Cl113 2.39", "Cl115": "Mo112 2.25"}, "bader_charges_e": {"Mo112": 2.23, "Cl115": -0.42}, "moments_muB": {"cell": 1.0, "Mo112": 0.78}, "gap_eV": {"r²SCAN+rVV10": 0.9, "HSE06-D3(BJ)": 2.12}, "band_edges_from_the_vacuum_eV": {"r²SCAN+rVV10": {"highest_filled": -6.77, "lowest_empty": -5.87}, "HSE06-D3(BJ)": {"highest_filled": -7.68, "lowest_empty": -5.55}}, "dipole_e_Å": -0.21}, {"state": "the arriving gas", "is": "a molecule of CH₂O₂", "lengths_Å": {"O117–H120": 0.97}, "stiff_vibrations_per_cm": [1303, 1405, 1809, 3031, 3708], "bonded_neighbours_Å": {"O117": "H120 0.97, C118 1.34", "O119": "C118 1.20", "H120": "O117 0.97"}, "bader_charges_e": {"O117": -1.15, "O119": -1.21, "H120": 0.59}, "homo_lumo_gap_eV": {"r²SCAN+rVV10": 6.06, "HSE06-D3(BJ)": 7.47}}, {"state": "the adsorbed complex", "is": "a minimum off the path, the lowest that was found with the gas whole, which may lie at another site", "energy_eV": -0.94, "lengths_Å": {"O117–H120": 1.0, "O119–Mo112": 2.19, "H120–Cl114": 2.08}, "stiff_vibrations_per_cm": [1406, 1432, 1682, 3110, 3209], "bonded_neighbours_Å": {"Mo112": "O98 1.78, O119 2.19, Cl116 2.30, Cl115 2.33, Cl113 2.36, Cl114 2.37", "Cl114": "Mo112 2.37", "O117": "H120 1.00, C118 1.29", "O119": "C118 1.23, Mo112 2.19", "H120": "O117 1.00"}, "bader_charges_e": {"Mo112": 2.32, "Cl114": -0.51, "O117": -1.18, "O119": -1.24, "H120": 0.63, "sum over the atoms from the gas": 0.06}, "moments_muB": {"cell": 1.0, "Mo112": 0.79}, "gap_eV": {"r²SCAN+rVV10": 0.88, "HSE06-D3(BJ)": 2.12}, "dipole_e_Å": 0.39}, {"state": "the path's start", "is": "a minimum", "energy_eV": -0.81, "lengths_Å": {"H120–Cl115": 2.05, "Mo112–O119": 2.2, "O117–H120": 1.0, "Mo112–Cl115": 2.37}}, {"state": "the saddle", "is": "a saddle", "energy_eV": -0.06, "lengths_Å": {"H120–Cl115": 1.29, "Mo112–O119": 1.91, "O117–H120": 2.32, "Mo112–Cl115": 2.7}, "angles_deg": {"O117–H120–Cl115": 113, "Mo112–Cl115–H120": 100, "Cl115–Mo112–O119": 79}, "imaginary_wavenumber_per_cm": 311, "stiff_vibrations_per_cm": [1386, 1749, 2833, 3024], "bonded_neighbours_Å": {"Mo112": "O98 1.82, O119 1.91, Cl116 2.25, Cl114 2.30, Cl113 2.41, Cl115 2.70", "Cl115": "H120 1.29, Mo112 2.70", "O117": "C118 1.20", "O119": "C118 1.34, Mo112 1.91", "H120": "Cl115 1.29"}, "bader_charges_e": {"Mo112": 2.34, "Cl115": -0.27, "O117": -1.18, "O119": -1.12, "H120": 0.38}, "moments_muB": {"cell": 1.0, "Mo112": 0.78}, "gap_eV": {"r²SCAN+rVV10": 1.1, "HSE06-D3(BJ)": 2.33}, "dipole_e_Å": 0.1}, {"state": "the path's end", "is": "a minimum", "energy_eV": -0.24, "lengths_Å": {"H120–Cl115": 1.39, "Mo112–O119": 1.89, "O117–H120": 3.64, "Mo112–Cl115": 2.6}, "stiff_vibrations_per_cm": [1384, 1681, 1778, 3019], "bonded_neighbours_Å": {"Mo112": "O98 1.84, O119 1.89, Cl116 2.27, Cl114 2.30, Cl113 2.43, Cl115 2.60", "Cl115": "H120 1.39, Mo112 2.60", "O117": "C118 1.19", "O119": "C118 1.35, Mo112 1.89", "H120": "Cl115 1.39"}, "bader_charges_e": {"Mo112": 2.35, "Cl115": -0.41, "O117": -1.16, "O119": -1.11, "H120": 0.48}, "moments_muB": {"cell": 1.0, "Mo112": 0.78}, "gap_eV": {"r²SCAN+rVV10": 1.1, "HSE06-D3(BJ)": 2.33}, "dipole_e_Å": -0.1}, {"state": "the surface after the step", "is": "a minimum", "lengths_Å": {"Mo112–O119": 2.09}, "stiff_vibrations_per_cm": [1302, 1394, 1559, 3104], "bonded_neighbours_Å": {"Mo112": "O98 1.79, O119 2.09, O117 2.22, Cl116 2.26, Cl114 2.29, Cl113 2.38, C118 2.53", "O117": "C118 1.25, Mo112 2.22", "O119": "C118 1.27, Mo112 2.09"}, "bader_charges_e": {"Mo112": 2.35, "O117": -1.19, "O119": -1.16}, "moments_muB": {"cell": 1.0, "Mo112": 0.78}, "gap_eV": {"r²SCAN+rVV10": 1.09, "HSE06-D3(BJ)": 2.32}, "band_edges_from_the_vacuum_eV": {"r²SCAN+rVV10": {"highest_filled": -6.68, "lowest_empty": -5.59}, "HSE06-D3(BJ)": {"highest_filled": -7.59, "lowest_empty": -5.27}}, "dipole_e_Å": -0.01, "other_bonds_since_the_reactants": "Mo112–O117 formed"}, {"state": "the leaving gas", "is": "a molecule of HCl", "lengths_Å": {"H120–Cl115": 1.28}, "stiff_vibrations_per_cm": [2972], "bonded_neighbours_Å": {"Cl115": "H120 1.28", "H120": "Cl115 1.28"}, "bader_charges_e": {"Cl115": -0.29, "H120": 0.29}, "homo_lumo_gap_eV": {"r²SCAN+rVV10": 7.77, "HSE06-D3(BJ)": 8.29}}]}, "structures": {"about": "Positions in Å of the reacting groups and the atoms that hold them, with the vacuum along +z. The slab is periodic in its plane, so two bonded atoms may be printed a cell apart. The minima and saddles are r²SCAN+rVV10's.", "the path's start": "O98 1.18 11.11 13.84; Mo112 0.99 10.93 15.60; Cl113 2.55 12.67 16.16; Cl114 -0.50 9.20 15.61; Cl115 2.76 9.38 15.80; Cl116 -0.73 12.41 15.98; O117 2.97 10.34 18.60; C118 1.71 10.60 18.71; O119 0.91 10.74 17.80; H120 3.18 10.15 17.64; H121 1.39 10.70 19.75", "the saddle": "O98 1.13 11.10 13.89; Mo112 0.89 10.97 15.68; Cl113 2.52 12.72 15.99; Cl114 -0.55 9.18 15.51; Cl115 2.75 9.04 15.35; Cl116 -0.79 12.43 16.02; O117 3.48 10.37 18.02; C118 2.33 10.43 18.35; O119 1.30 10.53 17.50; H120 3.79 9.65 15.84; H121 1.97 10.42 19.39", "the path's end": "O98 1.27 11.20 13.84; Mo112 1.12 11.03 15.67; Cl113 2.60 12.93 15.95; Cl114 -0.15 9.11 15.47; Cl115 3.21 9.52 15.32; Cl116 -0.71 12.35 15.99; O117 3.58 10.87 18.29; C118 2.42 10.69 18.47; O119 1.50 10.66 17.48; H120 4.05 10.43 14.71; H121 1.93 10.52 19.44"}, "notes_on_the_results": {"doubts": ["What leaves is still bonded at the path's end (Mo112–Cl115), yet its leaving costs little or nothing. The surface's rearrangement afterwards probably hides that cost, so the desorption energy and the largest rise may be far too low.", "Another proposed path, which might be lower, came to nothing in DFT. The path has a hump, at which no saddle was found."]}, "run_times": ["search for the lowest product with the learned potential PET-MAD and D3(BJ), 2 runs (118 to 121 atoms): 429 to 513 s each on 16 vCPUs (AMD EPYC, Intel Xeon).", "first guesses at the step's saddles with the learned potential PET-MAD and D3(BJ), 2 runs (118 to 121 atoms): 290 to 398 s each on 16 vCPUs (AMD EPYC, Intel Xeon).", "relaxations with a learned potential, and not DFT, 3 runs (116 to 121 atoms): 24 to 46 s each on one shared H100.", "checks of the proposed structures with the learned potential PET-MAD and D3(BJ), 3 runs (118 to 121 atoms): 42 to 407 s each on 8 vCPUs (AMD EPYC).", "r²SCAN+rVV10 relaxation in our DFT code, with the learned potential PET-MAD choosing the steps, 16 runs (112 to 121 atoms): 25 to 830 s each on 16 vCPUs (AMD EPYC, Intel Xeon).", "r²SCAN+rVV10 single point in our DFT code, with a search for lower electronic states, 19 runs (112 to 121 atoms): 40 to 417 s each on 16 vCPUs (AMD EPYC, AMD EPYC 9755, Intel Xeon, Intel Xeon 6975P-C).", "r²SCAN+rVV10 relaxation of a molecule in our DFT code, with the learned potential PET-MAD choosing the steps, 3 runs (2 to 6 atoms): 24 to 64 s each on 8 vCPUs (AMD EPYC, Intel Xeon).", "r²SCAN+rVV10 single point of a molecule in our DFT code, with a search for lower electronic states, 3 runs (2 to 6 atoms): 16 to 74 s each on 8 vCPUs (AMD EPYC, Intel Xeon).", "search for the step's paths with the learned potential PET-MAD and D3(BJ) (121 atoms): 4,521 s on 16 vCPUs (Intel Xeon).", "searches for saddles and their ends with a learned potential, and not DFT, 3 runs (121 atoms): 24 to 148 s each on one shared H100.", "turning groups about their bonds, with no energies: 2 s on 4 vCPUs (AMD EPYC).", "r²SCAN+rVV10 search for saddles and their ends in our DFT code, with the learned potential PET-MAD choosing the steps (121 atoms): 10,439 s on 16 vCPUs (AMD EPYC).", "rev-vdW-DF2 single point of a molecule in our DFT code, with a search for lower electronic states, 2 runs (2 to 5 atoms): 10 to 52 s each on 8 vCPUs (AMD EPYC, Intel Xeon).", "RPBE single point of a molecule in our DFT code, with a search for lower electronic states, 2 runs (2 to 5 atoms): 7 to 25 s each on 8 vCPUs (AMD EPYC, Intel Xeon).", "HSE06-D3(BJ) single point of a molecule in our DFT code, with a search for lower electronic states, 2 runs (2 to 5 atoms): 16 to 49 s each on 8 vCPUs (AMD EPYC, Intel Xeon).", "rev-vdW-DF2 single point in our DFT code, with a search for lower electronic states (116 atoms): 110 s on 16 vCPUs (AMD EPYC).", "RPBE single point in our DFT code, with a search for lower electronic states (116 atoms): 99 s on 16 vCPUs (AMD EPYC).", "HSE06-D3(BJ) single point in our DFT code, with a search for lower electronic states (116 atoms): 17 s on one H200.", "rev-vdW-DF2 single points on 4 structures in our DFT code, with a search for lower electronic states (121 atoms): 844 s on 16 vCPUs (Intel Xeon).", "RPBE single points on 4 structures in our DFT code, with a search for lower electronic states (121 atoms): 695 s on 16 vCPUs (Intel Xeon).", "HSE06-D3(BJ) single points on 4 structures in our DFT code, with a search for lower electronic states (121 atoms): 1,285 s on 16 vCPUs (Intel Xeon).", "r²SCAN+rVV10 force constants by finite differences in our DFT code, 5 runs (116 to 121 atoms): 640 to 3,142 s each on 16 vCPUs (AMD EPYC, Intel Xeon).", "r²SCAN+rVV10 force constants by finite differences in our DFT code, 2 runs (2 to 5 atoms): 65 to 101 s each on 8 vCPUs (AMD EPYC, Intel Xeon).", "single points of a molecule or a capped cluster in HSE06-D3(BJ), ωB97M-V, r²SCAN+rVV10, in a triple-zeta basis, in our DFT code, 7 runs (2 to 12 atoms): 3 to 81 s each on 8 vCPUs (AMD EPYC, Intel Xeon).", "CCSD(T) of a molecule or a capped cluster in a triple-zeta basis, with MP2 in a quadruple-zeta one, in our DFT code, 2 runs (7 to 10 atoms): 597 to 1,521 s each on 16 vCPUs (Intel Xeon).", "CCSD(T) of a molecule or a capped cluster in a triple-zeta basis, with MP2 in a quadruple-zeta one, in our DFT code, 2 runs (2 to 5 atoms): 4 to 14 s each on 8 vCPUs (Intel Xeon).", "CCSD(T) of a molecule or a capped cluster in a triple-zeta basis, with MP2 in a quadruple-zeta one, in our DFT code, 3 runs (12 atoms): 520 to 1,316 s each on 32 vCPUs (AMD EPYC 9755, Intel Xeon)."]}